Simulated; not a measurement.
{"series": "Interstitials at the threading screw (c-type) dislocation in GaN", "what_changes": "the defect", "about": "These values are gathered from the members' own records, and the series may have further members that aren't given here. A pair of members is compared in the methods that have both. The methods disagree on it if two put it in opposite orders, each by more than any stated margin, and it's otherwise too close to tell if one is within that margin. Signs are counted likewise. A percentage is null where the mean size is within the margin. Agreement between methods doesn't show that they're right.", "quantities": [{"quantity": "the binding energy at the best place found, with the Fermi level at mid-gap unless a note says otherwise, in eV (positive for attraction)", "methods_and_checks": ["Plane-wave PAW DFT, on periodic arrays of dislocations 1 to 4 nm apart. r²SCAN relaxed the structures, and the other methods are single points. This kind of calculation missed its small check against measurements. In Si, r²SCAN binds neutral O 44% and neutral B 90% more strongly than measured, and neutral Au 53% more weakly, though measurements average over sites. A weaker check of sites, mostly against images of nitride alloys, passed with 9 of 10: in eight cases in GaN, AlN and diamond (four from one experiment) r²SCAN puts the solute on the observed side of the core, as its size alone would, and in GaN it picks the dislocation that gathers more Al, but not the one that gathers more Mg. Binding energies in other hosts, and the charge levels, are unchecked."], "members": [{"member": "H", "note": "Its charge is +1 at the core and +1 in the perfect crystal.", "r²SCAN": 2.07, "HSE06": 2.1, "dielectric-dependent r²SCAN hybrid": 2.19}, {"member": "Li", "note": "Its charge is +1 at the core and +1 in the perfect crystal.", "r²SCAN": 1.01, "HSE06": 1.02, "dielectric-dependent r²SCAN hybrid": 1.13}, {"member": "Be", "note": "Its charge is 0 at the core and +2 in the perfect crystal.", "r²SCAN": 2.98, "HSE06": 2.67, "dielectric-dependent r²SCAN hybrid": 3.06}, {"member": "N", "note": "Its charge is +1 at the core and +1 in the perfect crystal.", "r²SCAN": 3.42, "HSE06": 3.51, "dielectric-dependent r²SCAN hybrid": 3.42}, {"member": "O", "note": "Its charge is +1 at the core and 0 in the perfect crystal. Its record lists doubts.", "r²SCAN": 3.84, "HSE06": 4.02, "dielectric-dependent r²SCAN hybrid": 4.14}, {"member": "F", "note": "Its charge is +1 at the core and −1 in the perfect crystal. Its record lists doubts.", "r²SCAN": 2.72, "HSE06": 3.04, "dielectric-dependent r²SCAN hybrid": 2.98}, {"member": "Na", "note": "Its charge is +1 at the core and +1 in the perfect crystal.", "r²SCAN": 1.66, "HSE06": 1.71, "dielectric-dependent r²SCAN hybrid": 1.81}, {"member": "Mg", "note": "Its charge is 0 at the core and +2 in the perfect crystal. Its record lists doubts.", "r²SCAN": 2.53, "HSE06": 2.32, "dielectric-dependent r²SCAN hybrid": 2.56}, {"member": "Ni", "note": "Its charge is +1 at the core and +1 in the perfect crystal.", "r²SCAN": 4.02, "HSE06": 3.45, "dielectric-dependent r²SCAN hybrid": 3.64}, {"member": "Cu", "note": "Its charge is +1 at the core and +1 in the perfect crystal.", "r²SCAN": 3.39, "HSE06": 3.18, "dielectric-dependent r²SCAN hybrid": 3.34}], "agreement": {"margin": 0.03, "all methods": {"on_each_member's_sign": {"agree": 10, "disagree": 0}, "on_each_pair's_order": {"agree": 41, "disagree": 3, "too_close_to_tell": 1}}, "HSE06 against r²SCAN": {"on_each_member's_sign": {"agree": 10, "disagree": 0}, "on_each_pair's_order": {"agree": 41, "disagree": 3, "too_close_to_tell": 1}, "mean_difference": -0.062, "mean_absolute_difference_as_percent_of_the_mean_size": 7.2, "mean_absolute_difference_in_changes_between_members_as_percent_of_their_mean_size": 26.5}, "dielectric-dependent r²SCAN hybrid against r²SCAN": {"on_each_member's_sign": {"agree": 10, "disagree": 0}, "on_each_pair's_order": {"agree": 43, "disagree": 1, "too_close_to_tell": 1}, "mean_difference": 0.063, "mean_absolute_difference_as_percent_of_the_mean_size": 5.4, "mean_absolute_difference_in_changes_between_members_as_percent_of_their_mean_size": 18.0}}}]}